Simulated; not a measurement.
{"guest": "Sc", "face": "RhAl(110)", "about": "Sc in place of Al, from the face inwards. That bears on whether it gathers at the face of a growing film of RhAl, or is buried in it. The face was cut from the crystal with a = 2.99 Å, with Al and Rh outermost.", "method": "Plane-wave PAW DFT in VASP 6.6.1, with its usual datasets at 450 eV. rev-vdW-DF2 made the structures, from the proposals of the learned potential PET-MAD. RPBE, BEEF-vdW and r²SCAN+rVV10 are single points on those, with all lengths scaled to each one's own lattice. The face is an ideal one, in a small cell with no other defect, and energies are electronic unless they say otherwise. The slab is Al36Rh36, 10.7 Å thick with its lowest 24 atoms held, in a cell of 0.76 nm² by 24.1 Å. Its k-mesh is 3×3 for structures and 4×4 shifted for energies, which are extrapolated from a Gaussian smearing of 0.2 eV, and have a dipole correction. The slab's runs have no spin, and each state was tested for a magnet from one start in rev-vdW-DF2. Against rev-vdW-DF2's, lengths are +1.1% in RPBE, +0.7% in BEEF-vdW, -0.5% in r²SCAN+rVV10. The guest is counted from solid Sc, and the atom that it replaces from solid Al, which needn't be in equilibrium with this compound.", "search": "One Al atom was replaced in each of 3 of its planes. At each site, PET-MAD relaxed 32 starts up to 1.5 Å off the site, and DFT the lowest one or two that stayed within 2.4 Å of it and left the other atoms on theirs. Any structure in which whole planes of the film had slid was set aside, even if lower, since these values are for the unfaulted film. The guest may be lower between the atoms, on top of the face, or where a neighbour has filled the site, none of which is sought here, and nor is any barrier.", "known_errors": ["Our check against measurements, mostly quoted ones, had only lone atoms in pure metals, with no halogen and only two on a lattice site. It added the interstitials' zero-point energies. For the deepest H's energy against the enthalpy of solution in the bulk, in 14 cases (H), rev-vdW-DF2 was off by a mean 0.11 eV (24% of their mean size), and by 21% in the changes between them, which met our mark. The first figure is 42% in RPBE, 52% in BEEF-vdW and 23% in r²SCAN+rVV10. For the face's state against the deepest, beside the enthalpy of segregation, in 15 cases (C, S, Si and H), rev-vdW-DF2 was off by a mean 0.29 eV (23% of their mean size), and by 56% in the changes between them, which missed our mark. The first figure is 25% in RPBE, 25% in BEEF-vdW and 30% in r²SCAN+rVV10. Those on a lattice site were off by 0.70 eV (50%) and 0.75 eV (79%), against measurements that we had marked beforehand as weak.", "In random samples, the differences between a case's states and tops moved by a mean 0.01 eV (1% of their mean size) and at most 0.10 eV, in 174 cases, with two more k-points each way in rev-vdW-DF2. Lone atoms' formation energies then moved by a mean 0.01 eV (1% of their mean size) and at most 0.14 eV, in 171 cases. The Bader charges' grid wasn't tested.", "Our DFT code, a second code with its own datasets, differed on the energies between states and tops by a mean 0.02 eV (1% of their mean size) and at most 0.14 eV, in 122 cases, and in r²SCAN+rVV10 by a mean 0.02 eV (1% of their mean size) and at most 0.15 eV, in 122 cases. It didn't repeat the formation energies.", "On lattice sites, a larger slab moved those differences in rev-vdW-DF2 by a mean 0.11 eV (13% of their mean size) and at most 0.53 eV, in 18 cases, and the formation energies by a mean 0.09 eV (5% of their mean size) and at most 0.59 eV, in 20 cases.", "Between the atoms, a larger slab moved those differences in rev-vdW-DF2 by a mean 0.08 eV (4% of their mean size) and at most 0.37 eV, in 9 cases, and the formation energies by a mean 0.05 eV (4% of their mean size) and at most 0.20 eV, in 9 cases.", "With three times the starts, on the same potential, 1 of 119 states and 1 of 15 tops were new or over 0.05 eV lower."], "sites": [{"site_under_the_outermost_atoms_Å": 0.0, "the_guest_lies": "in the site", "formation_energy_eV": {"rev-vdW-DF2": -0.33, "RPBE": -0.26, "BEEF-vdW": -0.33, "r²SCAN+rVV10": -0.33, "range": "0.07 eV, 22% of their mean size", "signs": "agree"}, "energy_over_that_at_4.3_Å_eV": {"rev-vdW-DF2": -0.42, "RPBE": -0.49, "BEEF-vdW": -0.45, "r²SCAN+rVV10": -0.56, "range": "0.14 eV, 29% of their mean size", "signs": "agree"}, "in_rev-vdW-DF2": {"move_off_the_site_Å": 0.22, "height_over_the_clean_face's_outermost_atoms_Å": 0.22, "nearest_neighbours_Å": {"Rh": [2.68, 2.68, 2.69, 2.69, 2.87, 2.87], "Al": [3.04, 3.04, 3.17, 3.17]}, "bader_charge_e": 1.44, "largest_move_of_a_film_atom_Å": 0.08, "it_and_its_neighbours_Å": "Sc 0.00 0.00 0.22; Rh 1.50 2.18 -0.19; Rh -1.50 -2.18 -0.19; Rh 2.55 -0.74 -0.19; Rh -2.55 0.74 -0.19; Rh -0.50 1.41 -2.22; Rh 0.50 -1.41 -2.22; Al -1.01 2.85 0.02; Al 1.01 -2.86 0.02; Al 1.98 0.70 -2.16; Al -1.98 -0.70 -2.16"}}, {"site_under_the_outermost_atoms_Å": 2.2, "the_guest_lies": "in the site", "formation_energy_eV": {"rev-vdW-DF2": 0.09, "RPBE": 0.22, "BEEF-vdW": 0.11, "r²SCAN+rVV10": 0.22, "range": "0.13 eV, 81% of their mean size", "signs": "agree"}, "energy_over_that_at_4.3_Å_eV": {"rev-vdW-DF2": 0.0, "RPBE": -0.01, "BEEF-vdW": -0.01, "r²SCAN+rVV10": -0.01, "range": "0.01 eV, of values near zero", "signs": "too near zero to tell"}, "in_rev-vdW-DF2": {"move_off_the_site_Å": 0.07, "height_over_the_clean_face's_outermost_atoms_Å": -2.11, "nearest_neighbours_Å": {"Rh": [2.56, 2.56, 2.64, 2.64, 2.64, 2.64, 2.72, 2.72], "Al": [2.99, 2.99, 3.02, 3.02, 3.04, 3.04]}, "bader_charge_e": 1.42, "largest_move_of_a_film_atom_Å": 0.13, "it_and_its_neighbours_Å": "Sc 0.00 0.00 -2.11; Rh 0.52 -1.46 -0.08; Rh -0.52 1.46 -0.08; Rh 1.52 2.16 -2.23; Rh -1.52 -2.16 -2.23; Rh 2.54 -0.72 -2.23; Rh -2.54 0.72 -2.23; Rh 0.51 -1.44 -4.36; Rh -0.51 1.44 -4.36; Al 1.00 -2.82 -2.16; Al -1.00 2.82 -2.16; Al -1.99 -0.70 0.05; Al 1.99 0.70 0.05; Al 1.99 0.70 -4.30; Al -1.99 -0.70 -4.30"}}, {"site_under_the_outermost_atoms_Å": 4.3, "the_guest_lies": "in the site", "formation_energy_eV": {"rev-vdW-DF2": 0.09, "RPBE": 0.23, "BEEF-vdW": 0.12, "r²SCAN+rVV10": 0.24, "range": "0.15 eV, 88% of their mean size", "signs": "agree"}, "in_rev-vdW-DF2": {"move_off_the_site_Å": 0.03, "height_over_the_clean_face's_outermost_atoms_Å": -4.28, "nearest_neighbours_Å": {"Rh": [2.61, 2.61, 2.64, 2.64, 2.64, 2.64, 2.66, 2.66], "Al": [3.0, 3.0, 3.01, 3.01, 3.02, 3.02]}, "bader_charge_e": 1.43, "largest_move_of_a_film_atom_Å": 0.1, "it_and_its_neighbours_Å": "Sc 0.00 0.00 -4.28; Rh 0.51 -1.44 -2.16; Rh -0.51 1.44 -2.16; Rh 1.52 2.16 -4.31; Rh -1.52 -2.16 -4.31; Rh 2.54 -0.72 -4.31; Rh -2.54 0.72 -4.31; Rh 0.51 -1.44 -6.46; Rh -0.51 1.44 -6.46; Al 1.00 -2.82 -4.29; Al -1.00 2.83 -4.29; Al -2.00 -0.70 -2.14; Al 2.00 0.70 -2.14; Al 1.99 0.71 -6.43; Al -1.99 -0.70 -6.43"}}], "run_times": ["rev-vdW-DF2 single points on a crystal at several volumes in VASP, 3 runs (1 to 2 atoms): 364 to 442 s each on 16 vCPUs (AMD EPYC).", "RPBE single points on a crystal at several volumes in VASP, 3 runs (1 to 2 atoms): 19 to 56 s each on 16 vCPUs (AMD EPYC).", "BEEF-vdW single points on a crystal at several volumes in VASP, 3 runs (1 to 2 atoms): 347 to 589 s each on 16 vCPUs (AMD EPYC).", "r²SCAN+rVV10 single points on a crystal at several volumes in VASP, 3 runs (1 to 2 atoms): 100 to 231 s each on 16 vCPUs (AMD EPYC).", "a search with the learned potential PET-MAD, 4 runs (72 atoms): 34 to 52 s each on 16 vCPUs (AMD EPYC, Intel Xeon).", "rev-vdW-DF2 relaxation of a slab in VASP, with the learned potential PET-MAD choosing the steps, 5 runs (72 atoms): 937 to 1,374 s each on 16 vCPUs (AMD EPYC, Intel Xeon).", "rev-vdW-DF2 single point on a slab in VASP, with Bader's charges by critic2, 4 runs (72 atoms): 408 to 919 s each on 16 vCPUs (AMD EPYC, Intel Xeon).", "RPBE, BEEF-vdW and r²SCAN+rVV10 single points on a slab in VASP, 4 runs (72 atoms): 3,312 to 6,109 s each on 16 vCPUs (AMD EPYC, Intel Xeon).", "rev-vdW-DF2 test for spin in VASP, 4 runs (72 atoms): 1,965 to 9,857 s each on 16 vCPUs (AMD EPYC, Intel Xeon)."]}